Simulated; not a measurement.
{"formula": "Au4Sb", "space_group": "I4/m", "property": "Bader charges", "method": {"name": "r²SCAN, with Bader's analysis of the density", "program": "our DFT code", "known_error": "In our tests on over 100 crystals, our DFT code's and VASP's mean charges of an element differed by 0.01 e in the median, and by about 0.3 e at most, in perchlorates, where our DFT code's match a calculation with all the electrons."}, "notes": ["A Bader charge is not an oxidation state: in a salt it's usually smaller, and in an alloy it also counts how the atoms share the space.", "Our own script averages the atoms' charges, and gives any maximum of the density on a bond between two like atoms of a non-metal or metalloid to those atoms.", "Electrons between the atoms, as in an electride, count as an atom's unless the density has a maximum there.", "The values leave out spin–orbit coupling."], "structure": {"cell": {"a": 6.841, "c": 4.067}, "sites": [["Au", "8h", 0.1922, 0.3945, 0], ["Sb", "2a", 0, 0, 0]], "relaxed_in": "r²SCAN", "starting_structure": "a calculated one from the Alexandria database"}, "values": {"mean_charges_e": {"Au": -0.16, "Sb": 0.65}, "mean_basin_volumes_Å3": {"Au": 19.0, "Sb": 19.0}}, "ground_state": {"method": "r²SCAN", "program": "our DFT code", "energy_above_hull_meV_per_atom": 107, "magnetic_order": "none"}, "run_times": {"this_property": ["Our DFT code, r²SCAN single point with Bader charges (5 atoms, 1,215 k-points): 15 s on 4 vCPUs (AMD EPYC)."]}}